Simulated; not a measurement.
{"formula": "Ba3O", "space_group": "Cmme", "property": "phonon-limited electrical resistivity", "method": {"name": "An attempt at harmonic phonons and their coupling to each spin's electrons by linear response in PBEsol, without spin–orbit coupling", "program": "dft", "known_error": "It leaves out magnons and disorder of the spins, and in our tests it gave 0.24 to 0.79 times the measured resistivities of seven magnets that are ordered at 300 K, and Fe's current a polarisation of 21%, against 77% measured in a film (arXiv:2412.20531)."}, "notes": ["It's in PBEsol since we don't run r²SCAN's linear response on magnets.", "The remaining notes are on the crystal's structure and ground state.", "r²SCAN+rVV10 can give a metal moments that are too large, or that the real one lacks, and can choose the wrong order."], "caution": "The crystal's structure or ground state is in some doubt; see the notes after the results.", "values": {"resistivity_300K_microohm_cm": null}, "structure": {"cell": {"a": 6.363, "b": 20.355, "c": 6.657}, "sites": [["Ba", "4g", 0, 0.25, 0.2515], ["Ba", "8m", 0, 0.067, 0.7995], ["O", "4a", 0.25, 0, 0]], "relaxed_in": "r²SCAN+rVV10", "starting_structure": "a calculated one, made by putting other elements into a structure from the Materials Project or the Crystallography Open Database and relaxing it with the learned potential PET-OMat"}, "ground_state": {"method": "r²SCAN+rVV10", "program": "dft", "energy_above_hull_meV_per_atom": 37, "magnetic_order": "ferromagnetic", "kind_of_order_is_decided_in_this_method": false}, "notes_on_the_results": {"notes": ["No value is given. PBEsol loses its moments, so the response would be of another state than the ground state's. Either state may be the real one.", "The remaining notes are on the crystal's structure and ground state.", "The magnetic order is undecided, since a rougher run with opposed spins, which are slight within the atomic spheres, ended near or below parallel spins and wasn't followed up."]}, "run_times": {"this_property": ["PBEsol single point (8 atoms, 24 k-points, spin-polarised): 8 s on 4 vCPUs (AMD EPYC).", "PBEsol relaxation (8 atoms, 100 k-points, 6 steps): 25 s on 4 vCPUs (AMD EPYC).", "PBEsol relaxation, 2 runs (8 atoms, 216 k-points): 13 s (5 steps) and 15 s (spin-polarised, 2 steps) on 16 vCPUs (AMD EPYC).", "Together these used 9.7 vCPU-minutes."]}}